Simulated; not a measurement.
{"formula": "SrBi2O4", "space_group": "I4_1", "property": "elastic stiffness", "method": {"name": "r²SCAN, from the stresses under strains of about 1% with the atoms relaxed, at 0 K", "program": "dft", "known_error": "In our tests of r²SCAN on semiconductors and insulators without moments, the bulk modulus was typically 6% from the measured one (167 crystals), and the shear modulus 4%, mostly too high (57)."}, "notes": ["The constants are the independent ones, in Voigt's notation, with x along a and y in the plane of a and b.", "The first three moduli are a polycrystal's, as Hill's means of Reuss's and Voigt's bounds, and they give the sound speeds and the Debye temperature. The hydrostatic bulk modulus is a single crystal's, in the limit of zero pressure. The minimum conductivity is Cahill's estimate of what vibrations alone would carry in the same solid fully disordered, at high temperature, and isn't the crystal's.", "An elastically stable crystal can still have unstable vibrations.", "The values leave out spin–orbit coupling.", "The remaining notes are on the crystal's structure and ground state.", "With spin–orbit coupling a gap in r²SCAN is usually too narrow, so it needn't be nearer the real one than the gap without."], "caution": "The crystal's structure or ground state is in some doubt; see the notes after the results.", "values": {"bulk_modulus_GPa": 52.2, "shear_modulus_GPa": 15.7, "young_modulus_GPa": 42.8, "poisson_ratio": 0.36, "elastically_stable": true, "elastic_constants_GPa": {"C11": 70.8, "C12": 31.7, "C13": 44.2, "C33": 104, "C44": 9.4, "C66": 26.4, "C16": -6.0}, "density_g_per_cm3": 7.21, "hydrostatic_bulk_modulus_GPa": 50.5, "bulk_modulus_bounds_GPa": [50.5, 54.0], "shear_modulus_bounds_GPa": [14.0, 17.4], "universal_anisotropy_index": 1.3, "bulk_over_shear_modulus": 3.33, "young_moduli_along_x_y_z_GPa": [46.6, 46.6, 66.1], "linear_compressibilities_along_x_y_z_per_TPa": [8.86, 8.86, 2.08], "longitudinal_sound_speed_km_per_s": 3.19, "transverse_sound_speed_km_per_s": 1.48, "mean_sound_speed_km_per_s": 1.66, "debye_temperature_K": 186, "minimum_lattice_thermal_conductivity_W_per_m_K": 0.48}, "measured": ["Measured on SrBi2O4 (C2/m): density 7.392 g/cm³ (from XRD lattice parameters)."], "structure": {"cell": {"a": 6.901, "c": 11.013}, "sites": [["Sr", "4a", 0, 0, 0], ["Bi", "8b", 0.0454, 0.2527, 0.621], ["O", "8b", -0.0065, 0.295, 0.862], ["O", "8b", 0.142, 0.3278, 0.4376]], "relaxed_in": "r²SCAN", "starting_structure": "a calculated one from the Alexandria database"}, "ground_state": {"method": "r²SCAN", "program": "dft", "energy_above_hull_meV_per_atom": 113, "magnetic_order": "none"}, "notes_on_the_results": {"notes": ["The remaining notes are on the crystal's structure and ground state.", "The crystal's relaxation moved far from the starting structure.", "The crystal lies 113 meV per atom above another structure of this formula, one from the Materials Project in space group C2/m.", "Without spin–orbit coupling, a wide gap in r²SCAN of an oxide of Bi is typically within about 10% of the measured edge of absorption."]}, "run_times": {"this_property": ["r²SCAN relaxation in a fixed cell for the elastic constants, 5 runs (14 atoms, 75 k-points): from 9 s (3 steps) to 33 s (7 steps) on 16 vCPUs (AMD EPYC), summing to 1.9 min."]}}